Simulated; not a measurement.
{"formula": "YMg4Ni2", "space_group": "P4_2/mnm", "property": "relaxed structure and formation energy", "method": {"name": "r²SCAN", "program": "dft", "known_error": "On alloys and other crystals with few anions or none in our tests, it missed measured formation enthalpies by 0.05 eV per atom and volumes by 1.5% on average. Its competing phases and elements may have used any of our builds. Put on one zero, their energies agreed within 0.13 meV per atom in nine of ten, but about one magnetic run in fifty ended in another state."}, "notes": ["A learned potential took the relaxation's first steps, and DFT finished it. No distortion of lower symmetry was looked for, except any that an order of spins or orbitals brings, so the crystal may be unstable against one.", "The hull is built from a list of measured and predicted phases of these elements, in the same method. Most of those were relaxed by a learned potential and then loosely by DFT, which in a few left the potential's cell as it was.", "In our tests the cohesive energies of 22 transition metals missed by 0.4 eV per atom on average, and a compound carries its elements' errors in proportion.", "The states at the Fermi level are averaged over about 0.1 eV.", "The formation energy is relative to hcp Y (ferromagnetic in r²SCAN, unlike the real metal; the moments lower that metal by about 40 meV per Y atom), hcp Mg and ferromagnetic fcc Ni.", "Our list of phases has no other structure of this formula, so none was compared."], "values": {"formation_energy_eV_per_atom": -0.091, "energy_above_hull_meV_per_atom": 90, "cohesive_energy_eV_per_atom": 2.99, "band_gap_eV": 0.0, "states_at_fermi_level_per_eV_per_atom": 0.56, "unenhanced_sommerfeld_coefficient_mJ_per_K2_per_mol_of_atoms": 1.31, "density_g_per_cm3": 3.77, "volume_Å3_per_atom": 19.12, "magnetic_order": "none", "dimensions_of_bonding": 3, "is_polar": false, "nearest_neighbours_Å": {"Mg–Ni": 2.63, "Y–Ni": 2.82}, "neighbours": {"Y": "6 Ni (2 at 2.82 and 4 at 3.49 Å, the nearest two 180° apart) and 12 Mg (8 at 3.44 and 4 at 3.54 Å)", "Mg": "3 Ni (1 at 2.63 and 2 at 2.64 Å), 6 Mg (1 at 2.76, 1 at 2.94 and 4 at 3.02 Å) and 3 Y (2 at 3.44 and 1 at 3.54 Å)", "Ni": "6 Mg (2 at 2.63 and 4 at 2.64 Å) and 3 Y (1 at 2.82 and 2 at 3.49 Å)"}, "lowest_mixture_of_other_formulas": [{"formula": "YMg5Ni", "space_group": "Cmcm", "share_of_atoms": 0.667, "formation_energy_eV_per_atom": -0.127, "structure_is_by_analogy": true}, {"formula": "YMgNi4", "space_group": "F-43m", "share_of_atoms": 0.286, "formation_energy_eV_per_atom": -0.337, "structure_is_from": "the Materials Project"}, {"formula": "Mg", "share_of_atoms": 0.048}], "energy_above_that_mixture_meV_per_atom": 90}, "structure": {"cell": {"a": 7.82, "c": 4.376}, "sites": [["Y", "2a", 0, 0, 0], ["Mg", "8i", 0.1696, 0.5805, 0], ["Ni", "4f", 0.2546, 0.2546, 0]], "relaxed_in": "r²SCAN", "before_relaxation": {"source": "a guess, made by putting other elements into a known structure and scaling its cell", "space_group": "P4_2/mnm", "cell": {"a": 7.908, "c": 4.39}, "sites": [["Y", "2a", 0, 0, 0], ["Mg", "8i", 0.1636, 0.5872, 0], ["Ni", "4f", 0.2666, 0.2666, 0]]}}, "notes_on_the_results": {"notes": ["No lower state came from starting with parallel or opposed spins."]}, "run_times": {"relaxation_and_ground_state": ["The learned potential PET-OMat, first guess at the structure, which DFT may not use (14 atoms): 11 s on 4 vCPUs (AMD EPYC).", "r²SCAN single point, 6 runs (14 atoms): from 11 s (128 k-points, light settings) to 25 s (128 k-points, spin-polarised, light settings) on 4 vCPUs (AMD EPYC), summing to 2.0 min.", "r²SCAN single point, 5 runs (spin-polarised, light settings): from 12 s (14 atoms, 128 k-points) to 28 s (28 atoms, 4×4×4 k-mesh) on 16 vCPUs (AMD EPYC), summing to 97 s.", "r²SCAN relaxation (14 atoms, 160 k-points, 5 steps): 10 s on 16 vCPUs (AMD EPYC).", "r²SCAN single point with band energies (14 atoms, 160 k-points, bands at 90 k-points): 12 s on 16 vCPUs (AMD EPYC).", "Together these used 41 vCPU-minutes."]}}